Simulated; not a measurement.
{"formula": "YFe2SiB", "space_group": "I4mm", "property": "relaxed structure and formation energy", "method": {"name": "r²SCAN", "program": "dft", "known_error": "On magnetic metals in our tests, it missed measured formation enthalpies by 0.08 eV per atom and volumes by 2% on average. Its competing phases and elements may have used any of our builds. Put on one zero, their energies agreed within 0.13 meV per atom in nine of ten, but about one magnetic run in fifty ended in another state."}, "notes": ["A learned potential took the relaxation's first steps, and DFT finished it. No distortion of lower symmetry was looked for, except any that an order of spins or orbitals brings, so the crystal may be unstable against one.", "The hull is built from a list of measured and predicted phases of these elements, in the same method. Most of those were relaxed by a learned potential and then loosely by DFT, which in a few left the potential's cell as it was.", "In our tests the cohesive energies of 22 transition metals missed by 0.4 eV per atom on average, and a compound carries its elements' errors in proportion.", "The states at the Fermi level are averaged over about 0.1 eV.", "Our list of phases has no other structure of this formula, so none was compared.", "r²SCAN puts the magnetic metals Cr, Fe and Co too low in energy beside many of their compounds, so one that has been made can seem unstable, most of all where that element is among its competing phases. In our tests, the formation energies of CoSb, Co₂P, Zr₂Co, HfCo₂, FeGe, FeSi and Cr₃Si lay about 0.1 to 0.2 eV per atom above measured ones, but those of Pt's alloys with Cr or Fe (CrPt₃, FePt, FePt₃ and Fe₃Pt) lay about as far below.", "r²SCAN can give a metal moments that are too large, or that the real one lacks, and can choose the wrong order."], "structure": {"cell": {"a": 3.643, "c": 10.031}, "sites": [["Y", "2a", 0, 0, 0], ["Fe", "4b", 0, 0.5, 0.2321], ["Si", "2a", 0, 0, 0.3796], ["B", "2a", 0, 0, 0.6065]], "relaxed_in": "r²SCAN", "before_relaxation": {"source": "a calculated one from the Open Quantum Materials Database", "space_group": "I4mm", "cell": {"a": 3.745, "c": 9.486}, "sites": [["Y", "2a", 0, 0, 0], ["Fe", "4b", 0, 0.5, 0.2308], ["Si", "2a", 0, 0, 0.3649], ["B", "2a", 0, 0, 0.6314]]}}, "values": {"formation_energy_eV_per_atom": -0.408, "energy_above_hull_meV_per_atom": 98, "cohesive_energy_eV_per_atom": 5.27, "band_gap_eV": 0.0, "states_at_fermi_level_per_eV_per_atom": 0.19, "unenhanced_sommerfeld_coefficient_mJ_per_K2_per_mol_of_atoms": 0.45, "density_g_per_cm3": 5.98, "volume_Å3_per_atom": 13.31, "magnetic_order": "antiferromagnetic", "kind_of_order_is_decided_in_this_method": true, "net_moment_μB_per_formula_unit": 0.0, "dimensions_of_bonding": 3, "is_polar": true, "nearest_neighbours_Å": {"Fe–B": 2.21, "Si–B": 2.28, "Y–B": 2.79}, "neighbours": {"Y": "4 B at 2.79 Å, 4 Si at 2.84 Å, 8 Fe (4 at 2.96 and 4 at 3.25 Å) and 4 Y at 3.64 Å", "Fe": "2 B at 2.21 Å, 2 Si at 2.35 Å, 4 Fe at 2.58 Å and 4 Y (2 at 2.96 and 2 at 3.25 Å)", "Si": "1 B at 2.28 Å, 4 Fe at 2.35 Å and 4 Y at 2.84 Å", "B": "4 Fe at 2.21 Å, 1 Si at 2.28 Å and 4 Y at 2.79 Å"}, "shortest_distances_of_other_pairs_Å": {"Si–Si": 3.64}, "lowest_mixture_of_other_formulas": [{"formula": "Fe2B", "space_group": "I4/mcm", "share_of_atoms": 0.6, "formation_energy_eV_per_atom": -0.243, "structure_is_from": "the Materials Project"}, {"formula": "YSi", "space_group": "Cmcm", "share_of_atoms": 0.4, "formation_energy_eV_per_atom": -0.9, "structure_is_from": "the Materials Project"}], "energy_above_that_mixture_meV_per_atom": 98}, "notes_on_the_results": {"notes": ["The formation energy is relative to hcp Y (ferromagnetic in r²SCAN, unlike the real metal; the moments lower that metal by about 40 meV per Y atom), ferromagnetic bcc Fe, diamond Si and α-rhombohedral B.", "It has no gap, as the valence and conduction bands overlap, by at least 0.69 eV."]}, "run_times": {"relaxation_and_ground_state": ["The learned potential PET-OMat, first guess at the structure, which DFT may not use (5 atoms): 11 s on 4 vCPUs (Intel Xeon).", "r²SCAN single point, 14 runs: from 7 s (5 atoms, 147 k-points, spin-polarised) to 46 s (5 atoms, 1,600 k-points, spin-polarised) on 4 vCPUs (Intel Xeon), summing to 5.6 min.", "r²SCAN single point, 6 runs (spin-polarised): from 5 s (10 atoms, 784 k-points) to 28 s (20 atoms, 200 k-points, light settings) on 16 vCPUs, summing to 71 s.", "r²SCAN relaxation, 3 runs (5 atoms, 576 k-points): from 12 s (2 steps) to 64 s (spin-polarised, 10 steps) on 4 vCPUs (Intel Xeon), summing to 1.8 min.", "r²SCAN relaxation, 2 runs (10 atoms, spin-polarised): 16 s (300 k-points, 8 steps) and 17 s (294 k-points, 6 steps) on 16 vCPUs.", "r²SCAN single point with band energies, 3 runs (10 atoms, 784 k-points, spin-polarised): from 8 s (bands at 10 k-points) to 17 s (bands at 494 k-points) on 16 vCPUs (AMD EPYC), summing to 40 s.", "Together these used 69 vCPU-minutes."]}}